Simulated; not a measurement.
{"formula": "HgCd3Se4", "space_group": "P-43m", "property": "Pockels effect", "method": {"name": "r²SCAN perturbation theory for χ⁽²⁾, the Raman tensors and the Born charges, and r²SCAN+rVV10 finite displacements for the vibrations at Γ, in a clamped cell at 0 K and at low optical frequency", "program": "The DFT code, with our own scripts for combining those by Veithen, Gonze and Ghosez's formula", "known_error": "The error of these figures isn't known, since our tests against measurement counted no such run."}, "notes": ["A direction in square brackets is a lattice vector's.", "The values leave out spin–orbit coupling.", "The remaining notes are on the crystal's structure and ground state.", "Without spin–orbit coupling, a narrow gap in r²SCAN+rVV10 of a compound of Sb, Te, Hg or Tl can be too wide as well as too narrow.", "With spin–orbit coupling a gap in r²SCAN+rVV10 is usually too narrow, so it needn't be nearer the real one than the gap without."], "caution": "Some of these results are doubtful; see the notes after them.", "structure": {"cell": {"a": 6.112}, "sites": [["Hg", "1a", 0, 0, 0], ["Cd", "3c", 0, 0.5, 0.5], ["Se", "4e", 0.2516, 0.2516, 0.2516]], "relaxed_in": "r²SCAN+rVV10", "starting_structure": "a calculated one from the Alexandria database"}, "values": {"largest_r_pm_per_V": null, "largest_n3r_pm_per_V": null, "largest_n3r_over_the_permittivity_along_the_field_pm_per_V": null}, "ground_state": {"method": "r²SCAN+rVV10", "program": "dft", "energy_above_hull_meV_per_atom": 9, "magnetic_order": "none"}, "notes_on_the_results": {"notes": ["This run failed a check, so its figures are only in these notes, as calculated, and aren't given as values. In r²SCAN+rVV10 the least direct gap is only 0.56 eV, which is too small for us to rely on a response of third order.", "The electrons' response keeps r²SCAN's own gap, which is about 0.6 eV on its k-mesh, though a mesh can miss the band edges. The cell is clamped, as above its acoustic resonances, so the part that a piezoelectric strain adds is left out.", "r in pm/V, with its electrons' and its ions' parts in brackets, and x, y and z along a, b and c: r₄₁ = −7.78 (−5.01, −2.77), and symmetry gives the rest.", "The largest coefficient for any polarisation of the light and direction of the field is 8.99 pm/V, for light polarised along [111] and a field along [111]. The clamped permittivity along that field is 13.1.", "Of that coefficient, taken as positive, the electrons give +5.79 pm/V and the ions +3.20. The ions' largest parts come from the vibrations at 23 cm⁻¹ (+2.16 pm/V, with its kinetic energy 47% on Hg, 32% on Cd and 21% on Se) and 157 cm⁻¹ (+0.70 pm/V, with 56% on Se and 42% on Cd).", "The electrons' refractive index n at low frequency is 2.791. A field E changes the refractive index n by −n³rE/2.", "The product n³r reaches 195 pm/V, for about the same light and field as r.", "The ratio of n³r to the clamped permittivity along the field reaches 14.9 pm/V, for about the same light and field as r."]}, "run_times": {"this_property": ["r²SCAN DFPT Raman tensors and χ⁽²⁾ with their ground state (8 atoms, 4×4×4 k-mesh, 9×9×9 k-mesh for the density and further k-points of its own for the field's response): 2.8 min on 16 vCPUs (AMD EPYC).", "r²SCAN+rVV10 finite-difference Γ-point phonons with their ground state (8 atoms, 256 k-points): 51 s on 16 vCPUs (AMD EPYC).", "r²SCAN DFPT permittivity and Born charges with their ground state (8 atoms, 256 k-points, 256-point k-mesh for the density and further k-points of its own for the field's response): 45 s on 16 vCPUs (Intel Xeon).", "Together these used 70 vCPU-minutes."]}}